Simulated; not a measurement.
{"formula": "YCuSnS3", "space_group": "Pnma", "property": "orbital make-up of the electronic states", "method": {"name": "r²SCAN, with Löwdin's projections of the states", "program": "our DFT code", "known_error": "In our tests on 61 crystals, our DFT code and VASP agreed within 0.05 eV on a centre and 1 point on a share nine times in ten, but another choice of orbitals often changes a share by 10 to 60% of itself, and typically moves a centre by 0.1 eV, or by 0.3 for an early metal's d and 0.7 for a metal's p."}, "notes": ["Our DFT code projects the states on free atoms' orbitals, made orthogonal by Löwdin's method, and our own script averages over energy, so counts and shares are approximate.", "A shell's centre is the mean energy of the middle 80% of its filled states, over all its element's atoms, and its marks are the means around their 10% and 90% points. Its count includes its share of the bonds, so a formally empty shell has one too.", "Energies are from the valence-band top, and states are counted down to −12 eV, or −17 for Y 4d, Sn 5s, Sn 5p and S 3p. A shell may have gaps between its marks, so its centre is a mean and needn't be a level. Weight in a distant band can pull a mark far out, and the centre too.", "The shares of the highest filled and the lowest empty state are means over any states that are degenerate with them. Those within 0.3 eV can differ, since a flatter band nearby can outweigh that state.", "The rest of the states lies in shells that aren't named, such as most elements' outer s, or in no orbital, as between the atoms. Most metals' empty p shells aren't projected on, so their neighbours' counts and shares take in part of that weight.", "The d shell of Y is wide enough to take in part of the neighbours' states, so its weight in the filled states can be too high.", "These states are calculated without spin–orbit coupling, which would split Sn 5p.", "The remaining notes are on the crystal's structure and ground state.", "r²SCAN puts Cu's and Ag's filled d levels too high, so such a compound's gap is typically 0.6 to 1.1 eV too narrow, and can close."], "values": {"filled_shells": {"Y 4d": {"electrons_per_atom": 1.8, "centre_eV": null, "lower_mark_eV": null, "upper_mark_eV": -1.2}, "Cu 3d": {"electrons_per_atom": 9.7, "centre_eV": -2.04, "lower_mark_eV": -3.9, "upper_mark_eV": -0.9}, "Sn 5s": {"electrons_per_atom": 1.9, "centre_eV": -5.6, "lower_mark_eV": -9.2, "upper_mark_eV": -1.0}, "Sn 5p": {"electrons_per_atom": 1.6, "centre_eV": null, "lower_mark_eV": null, "upper_mark_eV": -1.3}, "S 3p": {"electrons_per_atom": 4.8, "centre_eV": -3.47, "lower_mark_eV": -5.7, "upper_mark_eV": -1.0}}, "shares_within_0.3_eV_of_the_valence_band_top_percent": {"S 3p": 48, "Sn 5s": 24, "Cu 3d": 11, "Sn 5p": 9, "Y 4d": 5, "the rest": 4}, "shares_within_0.3_eV_of_the_conduction_band_bottom_percent": {"Sn 5p": 63, "S 3p": 8, "Y 4d": 6, "Cu 3d": 2, "Sn 5s": 1, "the rest": 20}, "shares_of_the_highest_filled_state_percent": {"S 3p": 53, "Sn 5s": 31, "Sn 5p": 7, "Y 4d": 4, "Cu 3d": 3, "the rest": 3}, "shares_of_the_lowest_empty_state_percent": {"Sn 5p": 68, "S 3p": 4, "Cu 3d": 3, "Y 4d": 2, "the rest": 22}}, "structure": {"cell": {"a": 7.928, "b": 4.038, "c": 15.492}, "sites": [["Y", "4c", 0.2386, 0.25, 0.0413], ["Cu", "4c", 0.1231, 0.25, 0.3718], ["Sn", "4c", 0.0996, 0.25, 0.7678], ["S", "4c", 0.0198, 0.25, 0.5967], ["S", "4c", 0.1845, 0.25, 0.2198], ["S", "4c", 0.3742, 0.25, 0.4433]], "relaxed_in": "r²SCAN", "starting_structure": "a calculated one from the Open Quantum Materials Database"}, "ground_state": {"method": "r²SCAN", "program": "our DFT code", "energy_above_hull_meV_per_atom": 58, "magnetic_order": "none"}, "notes_on_the_results": {"notes": ["Part of Y 4d lies far down, among the s bands, which pull its lower mark down to −12.5 eV, and can pull its centre too, which comes out at −4.30 eV, so neither is given as a value.", "Part of Sn 5p lies far down, among the s bands, which pull its lower mark down to −13.5 eV, and can pull its centre too, which comes out at −4.99 eV, so neither is given as a value."]}, "run_times": {"this_property": ["Our DFT code, r²SCAN single point with density of states (24 atoms, 72 k-points, 392-point k-mesh for the density of states): 1.7 min on 16 vCPUs (Intel Xeon)."]}}